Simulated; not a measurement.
{"property": "capture of carriers at a defect's level", "host": "β-Ga₂O₃", "formula": "Ga2O3", "space_group": "C2/m", "defect": "a vacancy of O next to a vacancy of O", "symbol": "v_O–v_O", "level": "(+1/0)", "lies_on": "site 3 of O's 3 kinds (3 Ga at a mean 1.87 Å in the crystal) and site 3 of O's 3 kinds (3 Ga at a mean 1.87 Å in the crystal)", "method": "Every value is calculated by DFT, and not measured, in our plane-wave PAW DFT code. Each is under its method's name: the screened hybrid HSE06; DD-r²SCAN, which is r²SCAN with a share of 1/ε∞ = 0.265 of unscreened exact exchange; the middle-range hybrid HISS; or plain r²SCAN, whose gap is too narrow. The cell has 170 sites, on r²SCAN's lattice, with one mean-value k-point and smooth cutoffs centred on 510 eV (HSE06 and HISS) and 540 eV (DD-r²SCAN and r²SCAN). Each charge's start came from a search of many sites, shapes and spins in r²SCAN and HSE06, on an earlier build. HSE06 relaxed those starts. To find two states that a downhill path joins, one charge's structure is then given the other charge and relaxed. Each method relaxed both states at those spins, and followed each along the line through the minima, with closed shells kept unpolarised. Lower electronic states were searched for at both minima's structures, and not at the other points. The points take a looser SCF tolerance than the default, which moved a test's energy by under 0.2 meV. Where the carrier leaves its orbital on the defect, the difference of the two curves is extended as a straight line. Levels have Kumagai and Oba's correction (Phys. Rev. B 89, 195205), and count from that method's own band edges. The ions beyond the cell are added, as a second vibration that a point charge displaces, to the relaxation energies, Huang–Rhys factors, light, barriers and cross-sections. Cross-sections follow Alkauskas, Yan and Van de Walle (Phys. Rev. B 90, 075202), on each method's anharmonic curves. All take HSE06's electron–phonon coupling with the bands within 26 meV of the edge, uncorrected for the cell's charge, and a point charge's Sommerfeld factor at HSE06's harmonic mean mass. That analysis is by our own code. There is no spin–orbit coupling, dispersion term, vibrational entropy or narrowing of the gap by vibrations.", "lab_check": {"result": "This kind missed most of the marks that were set before it was compared with measurements. Only its levels passed. The figures are HSE06's, mostly for Si, Ge and GaN, and no gate oxide or silicon nitride was checked.", "levels": "Passed in HSE06 and DD-r²SCAN, and missed in the other two. 55 of 57 were found, and missed by 0.13 eV on average (10% of the gap), and by up to 0.67. DD-r²SCAN's missed by 0.13, HISS's by 0.18 and r²SCAN's by 0.28. Differences within a host missed by 0.14 eV, which is 90% of their mean size, though those over 0.2 eV had the right sign in 93% of pairs. The only three in oxides (Ga₂O₃ and ZnO) were all about 0.4 eV too shallow (34 to 71% of their depth). HSE06's gaps of GaN and AlN are 8% too narrow, and the other hybrids' 5 to 16% too wide. Oxides' gaps may be further off.", "relaxation_energies": "Missed. 20 were too large by 0.17 eV on average (53% of the measured mean), as an offset and not a factor, and the other hybrids' were larger still. In GaN about 0.07 eV of that comes from how the measured ones are defined. Changes within a host were good to 28%, and those over 0.1 eV had the right sign in 96% of pairs. Ten phonon energies were 37% too low, largely as they leave out the ions beyond the cell.", "light": "Missed. All 16 energies were too low, by 0.45 eV on average (17%; DD-r²SCAN's missed by 12% and HISS's by 11%) and by up to 1.3 in ZnO, though changes over 0.2 eV within a host all had the right sign. Ten widths in GaN were within 11% on average, but their order was unreliable.", "cross_sections": "Missed badly. 30 of 44 got a value. The 16 that release under three times their relaxation energy were off by a median factor of 10, and by up to 10⁵. The other 14 were off by a median factor of about 6,000, and by up to 10¹⁰ or more, nearly all too low, as were all 7 at attractive centres.", "barriers": "Missed. The cross-sections' own had a value for only 11, which missed by 0.02 eV on average, or as much as their size. Of the 16 classical barriers on the curves, 8 were under 0.1 eV, and the rest were 0.12 to 2.3 eV. So a high barrier or a small cross-section here doesn't show that the real capture is slow."}, "known_error": "A random sample, of 69 levels of 25 defects, was repeated in HSE06 in a cell about twice as large, at one k-point. In gaps over 2 eV the levels moved by 0.3% of the gap on average, the relaxation energies by 1.5% of their mean and the barriers by 5% of theirs. In narrower gaps those were 1.3%, 7% and 27%, the last mostly in a few cases. Cross-sections typically moved under twofold, but at worst by over 10⁵ (in Ge). By the later, fuller set of those repeats, about one in nine distances between the minima, and one in seven Huang–Rhys factors, moved by 10% or more. Searching 26 crossings in all coordinates changed their barriers by about 20% of their mean, and lowered 5 by over 0.1 eV. In a small cell, VASP's HSE06 repeated 172 sums of the two relaxation energies to 0.3% of their mean in the wider gaps, and to 0.5% in the narrower. In one more it ended in another electronic state, and was 55% higher. A barrier that rests on an extended curve is rough. Searching 61 defects again, with three times the random moves, found a lower state at 7 of their 183 stable charges (4%).", "definitions": "Q is the mass-weighted distance along the straight line from the higher charge's minimum (x = 0) to the lower's (x = 1). A charge's relaxation energy is its energy at the other's structure above its own minimum. Its phonon energy is from the cell's curvature along Q about that minimum, and its Huang–Rhys factor counts the phonons in its relaxation. A barrier on the curves is the least classical energy at which the two states meet, with the carrier at its band's edge. Tunnelling or a crossing off the line can make a real activation energy far lower, and a repulsive centre's field adds to it. Marcus's is (released − λ)²/4λ, for the mean relaxation energy λ, where the two are within twofold. A capture is inverted if it releases more than the final charge's relaxation energy. Light's energies are vertical ones, between the level and that band's edge. They're given where they lie in the gap and both charges keep the carrier on the defect, and don't show that it glows. A width is at half height, for a Gaussian. It takes one vibration along the line for all those in the cell, and so is narrower than they would give wherever soft and stiff ones both take part. A cross-section is for direct capture by many phonons alone, into one final structure, and is the coefficient over √(3kT/m), with the density-of-states mass. It leaves out capture through excited or hydrogen-like states, other vibrations, Auger capture and light, so a real one can be far larger. The carrier is taken to be in its band, though many oxides trap holes by themselves. A host's atom between the sites, with an empty site beside it, has sometimes just swung aside by about 1 Å, with its bonds whole. A small v is a vacancy.", "notes_with_values_in_HSE06_unless_they_name_another_method": ["In this host HSE06 traps a hole with no defect, about 0.24 eV from its band's edge. So a defect binds one only by as much as its level is deeper than that.", "Some of these results are doubtful; see the notes after them."], "band_gap_eV": {"HSE06": 4.21, "DD-r²SCAN": 5.54, "HISS": 5.39, "r²SCAN": 3.02}, "level_above_valence_band_eV": {"HSE06": 1.92, "DD-r²SCAN": 2.72, "HISS": 2.62, "r²SCAN": 1.07}, "distance_between_the_minima_u½Å": {"HSE06": 3.36, "DD-r²SCAN": 3.44, "HISS": 3.47, "r²SCAN": 3.23}, "longest_move_of_an_atom_Å": {"HSE06": 0.24, "DD-r²SCAN": 0.25, "HISS": 0.26, "r²SCAN": 0.23}, "part_of_each_relaxation_energy_from_ions_beyond_the_cell_eV": 0.3, "states": [{"charge": 1, "net_spin_μB": 1, "structure_in_HSE06": "A 3-fold site of O is empty. A 3-fold site of O is empty. The two empty sites are 3.00 Å apart. Of the host's other atoms, these have drawn together: Ga–Ga from 3.04 to 2.51 Å.", "relaxation_energy_eV": {"HSE06": 1.16, "DD-r²SCAN": 1.35, "HISS": 1.41, "r²SCAN": 0.92}, "phonon_energy_meV": {"HSE06": 25, "DD-r²SCAN": 26, "HISS": 26, "r²SCAN": 24}, "Huang_Rhys_factor": {"HSE06": 38.0, "DD-r²SCAN": 44.0, "HISS": 46.0, "r²SCAN": 29.0}}, {"charge": 0, "net_spin_μB": 0, "structure_in_HSE06": "A 3-fold site of O is empty. A 3-fold site of O is empty. The two empty sites are 3.00 Å apart. Of the host's other atoms, these have drawn together: Ga–Ga from 3.04 to 2.51 Å and Ga–Ga from 3.04 to 2.51 Å.", "relaxation_energy_eV": {"HSE06": 1.4, "DD-r²SCAN": 1.5, "HISS": 1.57, "r²SCAN": 1.28}, "phonon_energy_meV": {"HSE06": 32, "DD-r²SCAN": 32, "HISS": 33, "r²SCAN": 31}, "Huang_Rhys_factor": {"HSE06": 39.0, "DD-r²SCAN": 41.0, "HISS": 43.0, "r²SCAN": 35.0}}], "electron_capture": {"reaction": "v_O–v_O(+1) + e⁻ → v_O–v_O(0)", "centre": "attractive", "energy_released_eV": {"HSE06": 2.29, "DD-r²SCAN": 2.82, "HISS": 2.77, "r²SCAN": 1.95}, "barrier_on_the_curves_eV": {"r²SCAN": 0.09}, "Marcus's_barrier_eV": {"HSE06": 0.2, "DD-r²SCAN": 0.34, "HISS": 0.27, "r²SCAN": 0.16}, "emitted_light_eV": {"HSE06": 0.88, "DD-r²SCAN": 1.32, "HISS": 1.2, "r²SCAN": 0.67}, "its_width_at_0_K_eV": {"HSE06": 0.54, "DD-r²SCAN": 0.55, "HISS": 0.57, "r²SCAN": 0.52}, "absorbed_light_that_frees_the_carrier_eV": {"HSE06": 3.44, "DD-r²SCAN": 4.17, "HISS": 4.18, "r²SCAN": 2.87}, "doubts_on_the_cross_section": "An attractive centre often captures much faster through its hydrogen-like states.", "direct_multiphonon_cross_section_at_300_K_cm²": {"HSE06": 5.3e-15, "DD-r²SCAN": 1.1e-16, "HISS": 5.2e-16, "r²SCAN": 1.9e-14}, "its_range_among_the_hybrids_in_decades": 1.7, "in_HSE06": {"coupling_eV_per_u½Å": 0.21, "coupling_taken_at": "v_O–v_O(+1)", "Sommerfeld_factor_at_300_K": 7.7, "coefficient_at_300_K_cm³_per_s": 1.2e-07, "cross_section_cm²": {"150 K": 2.1e-15, "450 K": 1e-14}, "its_activation_energy_near_300_K_eV": 0.04}}, "hole_capture": {"reaction": "v_O–v_O(0) + h⁺ → v_O–v_O(+1)", "centre": "neutral", "energy_released_eV": {"HSE06": 1.92, "DD-r²SCAN": 2.72, "HISS": 2.62, "r²SCAN": 1.07}, "barrier_rests_on_an_extended_curve_in": "HSE06, DD-r²SCAN and HISS", "barrier_on_the_curves_eV": {"r²SCAN": 0.01}, "Marcus's_barrier_eV": {"HSE06": 0.08, "DD-r²SCAN": 0.29, "HISS": 0.21, "r²SCAN": 0.0}, "emitted_light_eV": {"HSE06": 0.76, "DD-r²SCAN": 1.37, "HISS": 1.21, "r²SCAN": 0.15}, "its_width_at_0_K_eV": {"DD-r²SCAN": 0.52, "HISS": 0.54}, "absorbed_light_that_frees_the_carrier_eV": {"HSE06": 3.33, "DD-r²SCAN": 4.22, "HISS": 4.19, "r²SCAN": 2.35}, "direct_multiphonon_cross_section_at_300_K_cm²": {"HSE06": 1.2e-16, "DD-r²SCAN": 5.9e-20, "HISS": 7.7e-19, "r²SCAN": 1.8e-15}, "its_range_among_the_hybrids_in_decades": 3.3, "in_HSE06": {"coupling_eV_per_u½Å": 0.0064, "coupling_taken_at": "v_O–v_O(+1)", "Sommerfeld_factor_at_300_K": 1.0, "coefficient_at_300_K_cm³_per_s": 7.2e-10, "cross_section_cm²": {"150 K": 8.5e-17, "450 K": 1.7e-16}, "its_activation_energy_near_300_K_eV": 0.02}}, "agreement_between_methods": {"the_level_lies": {"in the gap's lower half": "HSE06, DD-r²SCAN, HISS and r²SCAN"}, "the_lower_barrier_on_the_curves_is": {"neither, within 0.05 eV or both too high": "HSE06", "the electron's": "DD-r²SCAN and HISS", "the hole's": "r²SCAN"}, "the_electron's_capture_is": {"inverted": "HSE06, DD-r²SCAN, HISS and r²SCAN"}, "the_hole's_capture_is": {"inverted": "HSE06, DD-r²SCAN, HISS and r²SCAN"}, "range_of_λ_among_the_hybrids_as_percent_of_its_mean": 15}, "atoms_in_HSE06": {"orbital_that_takes_the_carrier": "By Löwdin's projections at x = 0.5 and one k-point, which can make like atoms differ, it has 26% on Ga3 (mostly p), 26% on Ga4 (mostly p), 6% on O2 (mostly p), 6% on O3 (mostly p) and 5% on O4 (mostly p), and 4% on the half of the atoms that is furthest from the defect.", "bonds_and_near_distances_that_change_most_Å_from_+1_to_0": ["Ga4–Ga3 2.907 → 2.506", "Ga6–Ga4 3.564 → 3.316", "Ga6–Ga3 3.558 → 3.310", "Ga4–O5 1.840 → 1.926", "Ga3–O4 1.840 → 1.925", "Ga3–O3 1.821 → 1.890", "Ga4–O2 1.820 → 1.888", "Ga3–O6 1.835 → 1.885", "Ga2–Ga5 3.287 → 3.315"], "shortest_distances_between_a_vacancy's_neighbours_Å": ["Ga–Ga 2.51 → 2.51 (3.04 in the perfect crystal)", "Ga–Ga 2.91 → 2.51 (3.04 in the perfect crystal)", "Ga–Ga 3.28 → 3.31 (3.33 in the perfect crystal)", "Ga–Ga 3.29 → 3.32 (3.33 in the perfect crystal)", "Ga–Ga 3.56 → 3.31 (3.33 in the perfect crystal)", "Ga–Ga 3.56 → 3.32 (3.33 in the perfect crystal)"], "columns": "atom | place at x = 0, in Å from the defect's middle | move to x = 1, in Å | moments at x = 0 and 1, in μB | Bader charges likewise", "nearest_atoms": ["Ga1 | -1.30 -1.25 1.21 | -0.01 0.00 -0.01 | 0.01 0.00 | 1.37 1.37", "Ga2 | -1.30 1.26 1.21 | -0.01 0.00 -0.01 | 0.01 0.00 | 1.37 1.37", "Ga3 | 1.44 1.45 -1.16 | -0.13 -0.20 -0.04 | 0.27 0.00 | 1.62 1.37", "Ga4 | 1.45 -1.45 -1.16 | -0.13 0.20 -0.03 | 0.27 0.00 | 1.62 1.37", "Ga5 | 1.66 0.00 1.87 | 0.03 0.00 -0.04 | 0.01 0.00 | 1.97 1.95", "Ga6 | -1.74 0.00 -1.83 | 0.05 0.00 0.01 | 0.04 0.00 | 1.97 1.95", "O1 | -1.70 -1.45 -0.63 | -0.07 -0.01 0.01 | 0.02 0.00 | -1.34 -1.34", "O2 | 1.75 -1.44 0.63 | 0.02 -0.02 -0.01 | 0.06 0.00 | -1.32 -1.34", "O3 | 1.75 1.45 0.64 | 0.02 0.01 -0.01 | 0.06 0.00 | -1.32 -1.34", "O4 | 2.74 1.50 -2.46 | 0.00 0.02 0.00 | 0.05 0.00 | -1.32 -1.34", "O5 | 2.75 -1.50 -2.46 | 0.00 -0.01 0.00 | 0.05 0.00 | -1.32 -1.34", "O6 | 0.44 2.96 -1.46 | -0.01 -0.06 0.00 | 0.01 0.00 | -1.32 -1.33"]}, "curves_in_HSE06": {"columns": "x | Q in u½Å | the cell's energy in eV above its own minimum, of v_O–v_O(+1) | of v_O–v_O(0). Brackets mark a point that the curve leaves out, as one charge's electrons are changing their state there or before it, and a dash one that wasn't obtained.", "points": ["-2.06 | -6.92 | 2.254 | –", "-1.38 | -4.63 | 1.339 | (3.990)", "-0.86 | -2.89 | 0.576 | (3.013)", "-0.40 | -1.33 | 0.130 | 1.962", "0.00 | 0.00 | 0.000 | 1.106", "0.25 | 0.84 | 0.055 | 0.655", "0.50 | 1.68 | 0.226 | 0.305", "0.75 | 2.52 | 0.517 | 0.080", "1.00 | 3.36 | (0.862) | 0.000", "1.33 | 4.48 | (1.167) | 0.161", "1.64 | 5.50 | – | 0.625", "1.93 | 6.49 | – | 1.430", "2.22 | 7.45 | – | 2.640"]}, "host_crystal": {"primitive_cell_Å": ["0.0000 3.0398 0.0000", "-1.3888 0.0000 5.6410", "6.1283 -1.5199 0.0022"], "supercell_matrix": [[-2, -2, -1], [-4, 1, 0], [1, -1, -2]], "nearest_image_Å": 12.6, "means_over_directions_in_r²SCAN": {"optical_permittivity": 3.78, "static_permittivity": 11.0, "mean_longitudinal_optical_phonon_meV": 80}, "masses_of_one_band_and_valley_in_HSE06": {"electron": {"density_of_states": 0.27, "harmonic_mean": 0.27}, "hole": {"density_of_states": 3.7, "harmonic_mean": 3.6}}}, "notes_on_the_results": {"notes_with_values_in_HSE06_unless_they_name_another_method": ["This v_O–v_O(+1) lies 0.52 eV above the lowest that was found at that charge, which lies on site 1 of O's 3 kinds (3 Ga at a mean 1.91 Å in the crystal) and site 3 of O's 3 kinds (3 Ga at a mean 1.87 Å in the crystal). The level between the two charges' lowest states, which needs a change of site, is at 2.45 eV from the valence band's edge.", "v_O–v_O(+1) is never the lowest charge (a negative U), by at least 0.50 eV: +2 and 0 are equal at 2.95 eV from the valence band's edge, though their lowest states and its own aren't all on one kind of site.", "In HSE06 the carrier changes its orbital on the defect between the minima. The curves keep to one orbital, so barriers beyond that change are less sure.", "In r²SCAN the carrier moves to other atoms on the way to the valence band, and the curves follow it. Its first orbital might give a lower barrier."]}, "run_times": ["HSE06 relaxation and search for lower electronic states in our DFT code, 3 runs (168 atoms): 23 to 27 s each on one H200.", "HSE06 relaxation and search for lower electronic states in our DFT code (168 atoms): 34 s on one H100.", "HSE06 in our DFT code: both charges' relaxations, the points of both curves, and the searches for lower electronic states (168 atoms): 150 s on one H200.", "HSE06 relaxation of the perfect supercell, and band edges in the primitive cell, in our DFT code (170 atoms): 19 s on one H200.", "HSE06 electron–phonon couplings with the band edges in our DFT code (168 atoms): 143 s on one H200.", "DD-r²SCAN in our DFT code: both charges' relaxations, the points of both curves, and the searches for lower electronic states (168 atoms): 201 s on one H200.", "DD-r²SCAN relaxation of the perfect supercell, and band edges in the primitive cell, in our DFT code (170 atoms): 17 s on one H200.", "HISS in our DFT code: both charges' relaxations, the points of both curves, and the searches for lower electronic states (168 atoms): 215 s on one H100.", "HISS relaxation of the perfect supercell, and band edges in the primitive cell, in our DFT code (170 atoms): 51 s on one H200.", "r²SCAN in our DFT code: both charges' relaxations, the points of both curves, and the searches for lower electronic states (168 atoms): 557 s on 32 vCPUs (AMD EPYC).", "r²SCAN relaxation of the perfect supercell, and band edges in the primitive cell, in our DFT code (170 atoms): 20 s on 32 vCPUs (AMD EPYC)."]}